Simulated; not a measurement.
{"fragment": "AlHI", "formula": "AlHI", "face": "Al₃Ti(110)", "about": "Part of a network of reactions for the thermal atomic layer deposition of Al3Ti on itself. The slab was cut from the crystal at rev-vdW-DF2's lattice (a = 3.833, c = 8.610 Å), and is 8.1 Å thick, with its lowest 57% of atoms held and Al outermost. In rev-vdW-DF2 it had the lowest surface energy of 23 endings of 9 low-index faces that aren't polar, each in its smallest cell, at chemical potentials midway between those of the film's equilibria with its two neighbouring solids. In rev-vdW-DF2's tests of this slab with Cl, CO and an adatom, a finer k-mesh than the energies' moved an energy of adsorption by up to 0.03 eV (1.9%), a wider cell (where the site was the same) by 0.007 eV (0.5%), and more held layers by 0.07 eV (4.5%), where the percentages are of those energies' mean size.", "method": "Plane-wave PAW DFT. rev-vdW-DF2 made the structures and vibrations, from starts that learned potentials proposed, and r²SCAN+rVV10, optB88-vdW and RPBE are single points on those structures. optB88-vdW is close kin to rev-vdW-DF2, so their agreement shows little, and RPBE has no dispersion, so it binds large fragments too weakly. A star marks what is adsorbed. Each fragment is alone in its cell on a clean face, where a film that grows is crowded and rough. Energies are electronic, with no zero-point energy unless they say so. The slab is Al66Ti18, with its lowest 48 atoms held, in a cell of 1.40 nm² by 25 Å, with a dipole correction. Its k-mesh is 2×2 shifted for structures and 3×3 shifted for energies, which are extrapolated from a Gaussian smearing of 0.2 eV. Each energy had a search for lower electronic states. rev-vdW-DF2's also tested for a magnet, and the other methods have spin only where it found one. Free molecules and solids were relaxed in rev-vdW-DF2 too, in cells and meshes of their own, and each method has one cutoff for them and the slab. Atoms count as bonded within 1.22 times the sum of their covalent radii plus 0.1 Å, and hollows of different stacking aren't told apart. Wavenumbers are with the slab held still, so by the reduced mass the stretch of a bond to one of its atoms is too low, by up to about half where that atom is much the lighter.", "search": "The learned potential PET-MAD relaxed 40 starts, which were made by docking it at random sites. It then tried 16 changes to the lowest. Another learned potential relaxed 96 more starts. DFT relaxed 5 of the proposed structures.", "known_errors": ["Against 9 binding energies of H, O and small molecules on Ru, Rh and Ir, derived from measurements, the mean absolute error was 0.33 eV (29% of the mean size) in rev-vdW-DF2, 0.49 (43%) in r²SCAN+rVV10, 0.33 (29%) in optB88-vdW and 0.29 (25%) in RPBE. In rev-vdW-DF2, all of them were too strong. RPBE's error is mostly that of NH₃ and two alkanes, which it binds too weakly or not at all. In rev-vdW-DF2, 7 differences between them of over 0.2 eV (0.61 on average) were 25% off, and 100% had the right sign. So rev-vdW-DF2 missed our pass mark (0.2 eV and 25%, with differences under 50% off and 85% right in sign). Trends between faces are barely tested. No measured case had a halogen, a precursor or a large ligand, or was on Mo or a compound.", "In all 26 whole reactions that were checked against tabulated enthalpies (of metal halides, carbonyls and RuO₄), all four methods put the way from the gaseous precursor to the film too far uphill, by a mean 1.6 to 1.9 eV a molecule (47% to 57% of the mean size). Their spread doesn't show this error, and how it's shared among the steps is unknown.", "A random 75 early fragments were searched again, about three times as hard and from another seed. In rev-vdW-DF2 that found a state over 0.1 eV lower (3% of a mean formation energy) in 6 of them, by at most 0.8 eV. The larger ones among them had had about 50 to 65 starts on PET-MAD, where later ones have 112."], "first_starts_that_became_something_else_on_PET-MAD": {"Al* + H* + I*": 2, "AlH* + I*": 1, "AlI* + H*": 1}, "formation_energy_eV": {"reaction": "Al(solid) + HI(g) → AlHI*", "rev-vdW-DF2": -1.91, "r²SCAN+rVV10": -2.03, "optB88-vdW": -2.02, "RPBE": -1.53, "range": "0.50 eV, 27% of their mean size (0.12 eV without RPBE)", "signs": "agree"}, "in_rev-vdW-DF2": {"bonded": "Al to 4 Al and 1 Ti; H to 1 Al", "bonds_to_the_slab_Å": {"Al1–Ti(s)": [2.6], "Al1–Al(s)": [2.64, 2.86, 2.91, 3.13], "H2–Al(s)": [1.78]}, "own_bonds_Å": {"Al1–H2": 1.79, "Al1–I3": 2.54}, "bader_charge_e": -0.72, "bader_charges_e": {"Al1": 0.84, "H2": -0.85, "I3": -0.7}, "work_function_eV": {"clean": 4.3, "with_it": 4.6}, "d_band_centre_of_the_bonded_atoms_when_clean_eV": 1.23, "largest_move_of_a_slab_atom_Å": 0.17, "wavenumbers_cm-1": "15 21 83 144 219 377 494 1050 1231", "poses_and_their_eV_above_it_on_the_structures_mesh": [["Al to 4 Al and 1 Ti; H to 1 Al", 0.0], ["Al to 4 Al and 1 Ti; I to 1 Al", 0.03]], "structure_Å": "Al1 0.00 0.00 1.27; H2 -1.12 1.32 1.75; I3 0.99 -0.76 3.48; Ti(s) 0.24 -0.19 -1.32; Al(s) -1.15 -2.34 -0.02; Al(s) 1.60 1.97 -0.04; Al(s) 1.61 -2.34 -0.03; Al(s) -1.22 2.05 0.13"}, "run_times": ["a search for a fragment's poses with the learned potential PET-MAD (87 atoms): 156 s on 16 vCPUs (Intel Xeon).", "relaxations with a learned potential, and not DFT (87 atoms): 16 s on one shared H100.", "rev-vdW-DF2 relaxation of a slab, 6 runs (84 to 87 atoms): 22 to 72 s each on 16 vCPUs (AMD EPYC).", "rev-vdW-DF2 single point on a slab, with a search for lower electronic states, 4 runs (84 to 87 atoms): 16 to 567 s each on 16 vCPUs (AMD EPYC, Intel Xeon).", "r²SCAN+rVV10 single point on a slab, with a search for lower electronic states, 2 runs (84 to 87 atoms): 87 to 97 s each on 16 vCPUs (AMD EPYC).", "optB88-vdW single point on a slab, with a search for lower electronic states, 2 runs (84 to 87 atoms): 23 to 49 s each on 16 vCPUs (AMD EPYC, Intel Xeon).", "RPBE single point on a slab, with a search for lower electronic states, 2 runs (84 to 87 atoms): 21 to 24 s each on 16 vCPUs (AMD EPYC).", "rev-vdW-DF2 force constants of an adsorbate by finite differences in the DFT code (87 atoms): 224 s on 16 vCPUs (Intel Xeon)."]}